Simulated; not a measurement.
{"formula": "RbCaTaS4", "space_group": "P2_1/m", "property": "band gap", "method": {"name": "HSE06, without phonons or spin–orbit coupling, but for the values that name the coupling", "program": "dft", "known_error": "In our tests on 150 semiconductors to which it gave 1 to 4 eV, HSE06 missed the measured gap by 0.3 eV on average, and was up to about 1 eV too narrow in ionic ones."}, "notes": ["HSE06's band edges were sought on its k-mesh, at points where the ground state's bands lie at or near their edges, and where its own levels pointed to a narrower gap. So a place that symmetry doesn't fix is usually taken from those bands, and is only rough.", "The change that spin–orbit coupling makes to the gap is from HSE06 made self-consistent with it.", "Coordinates of k are in the reciprocal axes of the conventional cell."], "structure": {"cell": {"a": 6.726, "b": 6.86, "c": 8.948, "beta": 107.96}, "sites": [["Rb", "2e", 0.2367, 0.25, 0.4389], ["Ca", "2e", 0.2757, 0.25, 0.9504], ["Ta", "2e", 0.7232, 0.25, 0.8264], ["S", "2e", 0.9228, 0.25, 0.6633], ["S", "2e", 0.9312, 0.25, 0.0772], ["S", "4f", 0.5012, 0.0067, 0.2131]], "relaxed_in": "r²SCAN+rVV10", "starting_structure": "a calculated one from the Alexandria database"}, "values": {"band_gap_eV": 3.38, "gap_type": "indirect", "valence_top_at": "near k = (0.37, 0, 0.2)", "conduction_bottom_at": "Γ", "least_direct_gap_eV": 3.43, "least_direct_gap_at": "near k = (0.14, 0, 0.04)", "band_gap_with_spin_orbit_eV": 3.37, "least_direct_gap_with_spin_orbit_eV": 3.43}, "ground_state": {"method": "r²SCAN+rVV10", "program": "dft", "energy_above_hull_meV_per_atom": 32, "band_gap_eV": 2.74, "band_gap_with_spin_orbit_eV": 2.74, "magnetic_order": "none"}, "run_times": {"this_property": ["HSE06 single point with band energies, 2 runs (14 atoms): 12 s (24 k-points, bands at 6 k-points) and 16 s (12 k-points, bands at 2 k-points) on 16 vCPUs.", "HSE06+SOC single point with band energies (14 atoms, 12 k-points, bands at 2 k-points): 1.8 min on 16 vCPUs (Intel Xeon).", "Together these used 36 vCPU-minutes."]}}